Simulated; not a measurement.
{"formula": "Cu5Au5Al2", "space_group": "C2/m", "property": "Mössbauer parameters", "of": {"nucleus": "197Au"}, "method": {"name": "r²SCAN", "program": "dft", "known_error": "Those of linear gold(I) were 11 to 38% too small, and those of square-planar gold(III) up to 1.9 mm/s off, most of all where the measured one is near zero."}, "notes": ["Spin–orbit coupling is left out, which can move the gradients at and beside Au. In our tests it moved some heavy elements' by next to nothing, and Bi's in Bi₂Se₃ by over half.", "Where the asymmetry is near 1, the signs and Vzz's axis say little."], "caution": "Some of these results are doubtful; see the notes after them.", "values": {"sites": {"Au1": {"isomer_shift_mm_per_s": null, "quadrupole_splitting_mm_per_s": 0.5, "Vzz_1e21_V_per_m2": 4.68, "asymmetry": 0.15, "Vzz_axis": "towards a neighbouring Al"}, "Au2": {"isomer_shift_mm_per_s": null, "quadrupole_splitting_mm_per_s": -1.01, "Vzz_1e21_V_per_m2": -8.36, "asymmetry": 0.96, "Vzz_axis": "at 86° to its shortest bond (to Al)"}, "Au3": {"isomer_shift_mm_per_s": null, "quadrupole_splitting_mm_per_s": -0.42, "Vzz_1e21_V_per_m2": -3.75, "asymmetry": 0.62, "Vzz_axis": "along b"}}}, "structure": {"cell": {"a": 11.573, "b": 3.812, "c": 8.797, "beta": 116.01}, "sites": [["Cu", "2a", 0, 0, 0], ["Cu", "4i", 0.0776, 0, 0.7423], ["Cu", "4i", 0.1654, 0, 0.5009], ["Au", "2d", 0, 0.5, 0.5], ["Au", "4i", 0.2375, 0, 0.2571], ["Au", "4i", 0.35, 0, 0.0202], ["Al", "4i", 0.416, 0, 0.7406]], "relaxed_in": "r²SCAN", "starting_structure": "a calculated one from the Alexandria database"}, "ground_state": {"method": "r²SCAN", "program": "dft", "energy_above_hull_meV_per_atom": 11, "magnetic_order": "none"}, "notes_on_the_results": {"notes": ["The parameters are for atoms at rest. Velocities are for the γ ray of 77.3 keV. The splitting has the sign of eQVzz, for the ground level's tabulated quadrupole moment Q of +547 mb (Stone, IAEA, INDC(NDS)-0833, 2021). A site's number counts its element's sites in the structure's order.", "At Au1 the isomer shift comes out as +2.29 mm/s.", "At Au1, a coarser mesh of k-points changes the quadrupole splitting by 0.03 mm/s.", "At Au2 the isomer shift comes out as +2.20 mm/s.", "At Au2, a coarser mesh of k-points changes the quadrupole splitting by 0.05 mm/s.", "At Au3 the isomer shift comes out as +1.88 mm/s.", "At Au3, a coarser mesh of k-points changes the quadrupole splitting by 0.05 mm/s.", "By Löwdin's projections in the DFT code, Au1's d orbitals hold 9.69 electrons, and dxy + dx²−y² − (dxz + dyz)/2 − dz² is +0.06, with z along the axis of Vzz; Au2's d orbitals hold 9.69 electrons, and dxy + dx²−y² − (dxz + dyz)/2 − dz² is −0.03, with z along the axis of Vzz; Au3's d orbitals hold 9.70 electrons, and dxy + dx²−y² − (dxz + dyz)/2 − dz² is −0.02, with z along the axis of Vzz. These counts move charge from anions to cations, so they compare only between sites with like neighbours, and to about 0.03 electron. A positive imbalance makes Vzz more positive, but uneven p orbitals, which aren't counted, often outweigh it.", "The isomer shift is against a source in Pt, from the density at the nucleus by a straight line that is fitted to the measured shifts of 12 sites. It misses those by nearly a fifth of their range, so the shift isn't given as a value."]}, "run_times": {"this_property": ["r²SCAN single point with electric field gradients (12 atoms, 1,152 k-points): 43 s on 16 vCPUs (Intel Xeon).", "r²SCAN single point with electric field gradients on a coarser k-mesh as a check (12 atoms, 525 k-points): 89 s on 4 vCPUs (Intel Xeon).", "r²SCAN single point (12 atoms, 525 k-points): 45 s on 16 vCPUs (Intel Xeon).", "Together these used 29 vCPU-minutes."]}}